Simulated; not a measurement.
{"formula": "YRhSb", "space_group": "P-62m", "property": "Bader charges", "method": {"name": "r²SCAN, with Bader's analysis of the density", "program": "our DFT code", "known_error": "In our tests on over 100 crystals, our DFT code's and VASP's mean charges of an element differed by 0.01 e in the median, and by about 0.3 e at most, in perchlorates, where our DFT code's match a calculation with all the electrons."}, "notes": ["Sites are numbered by element in the order of the structure's list, and are given only where an element's atoms differ by 0.05 e or more.", "A Bader charge is not an oxidation state: in a salt it's usually smaller, and in an alloy it also counts how the atoms share the space.", "Our own script averages the atoms' charges, and gives any maximum of the density on a bond between two like atoms of a non-metal or metalloid to those atoms.", "Electrons between the atoms, as in an electride, count as an atom's unless the density has a maximum there.", "The values leave out spin–orbit coupling."], "caution": "The crystal's structure or ground state is in some doubt; see the notes after the results.", "structure": {"cell": {"a": 7.438, "c": 3.95}, "sites": [["Y", "3f", 0.3982, 0, 0], ["Rh", "1a", 0, 0, 0], ["Rh", "2d", "1/3", "2/3", 0.5], ["Sb", "3g", 0.7337, 0, 0.5]], "relaxed_in": "r²SCAN", "starting_structure": "a calculated one from the Open Quantum Materials Database"}, "values": {"mean_charges_e": {"Y": 1.7, "Rh": -1.24, "Sb": -0.46}, "charges_of_unlike_sites_e": {"Rh1": -0.88, "Rh2": -1.41}, "mean_basin_volumes_Å3": {"Y": 15.1, "Rh": 22.9, "Sb": 25.1}}, "ground_state": {"method": "r²SCAN", "program": "our DFT code", "energy_above_hull_meV_per_atom": 50, "magnetic_order": "none"}, "notes_on_the_results": {"notes": ["The remaining notes are on the crystal's structure and ground state.", "The crystal lies 50 meV per atom above another structure of this formula, one built by analogy with a form of TbRhSb, in space group Pnma."]}, "run_times": {"this_property": ["Our DFT code, r²SCAN single point with Bader charges (9 atoms, 637 k-points): 33 s on 4 vCPUs (AMD EPYC)."]}}